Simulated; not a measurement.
{"formula": "Cs2CuH5", "space_group": "I4mm", "property": "band gap", "method": {"name": "HSE06, without phonons or spin–orbit coupling, but for the values that name the coupling", "program": "dft", "known_error": "In our tests on 80 compounds of Cu or Ag, HSE06 missed the measured gap by 0.35 eV on average, and was usually too narrow."}, "notes": ["Coordinates of k are in the reciprocal axes of the conventional cell."], "structure": {"cell": {"a": 6.216, "c": 9.012}, "sites": [["Cs", "4b", 0, 0.5, 0], ["Cu", "2a", 0, 0, 0.2221], ["H", "2a", 0, 0, 0.0315], ["H", "8c", 0.1684, 0.1684, 0.2537]], "relaxed_in": "r²SCAN", "starting_structure": "a calculated one from the Alexandria database"}, "values": {"band_gap_eV": 2.33, "gap_type": "direct", "valence_top_at": "zone-boundary point k = (0.5, 0.5, 0.5)", "conduction_bottom_at": "zone-boundary point k = (0.5, 0.5, 0.5)", "least_direct_gap_eV": 2.33, "band_gap_with_spin_orbit_eV": 2.32}, "ground_state": {"method": "r²SCAN", "program": "dft", "energy_above_hull_meV_per_atom": 64, "band_gap_eV": 1.49, "magnetic_order": "none"}, "notes_on_the_results": {"notes": ["The gap with spin–orbit coupling is HSE06's, less the 0.01 eV that the coupling takes from the gap in r²SCAN on this structure."]}, "run_times": {"this_property": ["HSE06 single point with band energies (8 atoms, 5×5×5 k-mesh, bands at 3 k-points): 32 s on 16 vCPUs (Intel Xeon).", "r²SCAN+SOC single point with band energies (8 atoms, 75 k-points, with a search for the band edges over many further k-points): 23 s on 16 vCPUs (Intel Xeon).", "Together these used 15 vCPU-minutes.", "Of these, the runs added for a study of the band edges with spin–orbit coupling (methods run: r²SCAN+SOC) used 6.1 vCPU-minutes.", "A calculation may also rest on runs that weren't added for it."]}}